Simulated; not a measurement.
{"formula": "Sr4Zn", "space_group": "I4/m", "property": "Bader charges", "method": {"name": "r²SCAN, with Bader's analysis of the density", "program": "our DFT code", "known_error": "In our tests on over 100 crystals, our DFT code's and VASP's mean charges of an element differed by 0.01 e in the median, and by about 0.3 e at most, in perchlorates, where our DFT code's match a calculation with all the electrons."}, "notes": ["A Bader charge is not an oxidation state: in a salt it's usually smaller, and in an alloy it also counts how the atoms share the space.", "Our own script averages the atoms' charges, and gives any maximum of the density on a bond between two like atoms of a non-metal or metalloid to those atoms.", "Electrons between the atoms, as in an electride, count as an atom's unless the density has a maximum there."], "caution": "The crystal's structure or ground state is in some doubt; see the notes after the results.", "values": {"mean_charges_e": {"Sr": 0.65, "Zn": -2.58}, "mean_basin_volumes_Å3": {"Sr": 39.6, "Zn": 65.0}}, "structure": {"cell": {"a": 10.494, "c": 4.056}, "sites": [["Sr", "8h", 0.2469, 0.4361, 0], ["Zn", "2a", 0, 0, 0]], "relaxed_in": "r²SCAN", "starting_structure": "a calculated one from the Alexandria database"}, "ground_state": {"method": "r²SCAN", "program": "our DFT code", "energy_above_hull_meV_per_atom": 32, "magnetic_order": "none"}, "notes_on_the_results": {"notes": ["The remaining notes are on the crystal's structure and ground state.", "Another structure of this formula, one from Alexandria in space group I4/mmm, lies 14 meV per atom below the crystal."]}, "run_times": {"this_property": ["Our DFT code, r²SCAN single point with Bader charges (5 atoms, 375 k-points): 20 s on 4 vCPUs (Intel Xeon)."]}}